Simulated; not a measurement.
{"formula": "LaPtF7", "space_group": "P2_1/c", "property": "band gap", "method": {"name": "HSE06, without phonons or spin–orbit coupling, but for the values that name the coupling", "program": "dft", "known_error": "We have no test on such crystals, and in our tests on nine compounds of Pd, Pt or Ir without moments, none an oxide, fluoride or chloride, HSE06 missed the measured gap by 0.3 eV on average, either way."}, "notes": ["If this gap lies between the filled and the empty d levels of Pt, excitations within that shell can absorb light far below it.", "HSE06's band edges were sought on its k-mesh, at points where the ground state's bands lie at or near their edges, and where its own levels pointed to a narrower gap. So a place that symmetry doesn't fix is usually taken from those bands, and is only rough.", "The change that spin–orbit coupling makes to the gap is from HSE06 made self-consistent with it.", "HSE06's band edges weren't searched for again with the coupling, so its gap with that may really be narrower.", "Coordinates of k are in the reciprocal axes of the conventional cell."], "caution": "The crystal's structure or ground state is in some doubt; see the notes after the results.", "structure": {"cell": {"a": 9.257, "b": 5.623, "c": 12.416, "beta": 118.45}, "sites": [["La", "4e", 0.1896, 0.2387, 0.2637], ["Pt", "4e", 0.2732, 0.7441, 0.0421], ["F", "4e", 0.0353, 0.7429, 0.9519], ["F", "4e", 0.0376, 0.608, 0.7303], ["F", "4e", 0.2608, 0.5644, 0.1707], ["F", "4e", 0.2717, 0.0337, 0.1262], ["F", "4e", 0.2799, 0.0495, 0.4624], ["F", "4e", 0.2893, 0.5728, 0.4159], ["F", "4e", 0.489, 0.2364, 0.3645]], "relaxed_in": "r²SCAN", "starting_structure": "a guess, made by putting other elements into another crystal's structure, and relaxing or resizing it with learned potentials"}, "values": {"band_gap_eV": 4.79, "gap_type": "indirect, but nearly direct", "valence_top_at": "near k = (0.5, 0.4, 0)", "conduction_bottom_at": "Γ", "least_direct_gap_eV": 4.81, "least_direct_gap_at": "Γ", "band_gap_with_spin_orbit_eV": 4.58, "gap_type_with_spin_orbit": "direct, or nearly so", "least_direct_gap_with_spin_orbit_eV": 4.58}, "ground_state": {"method": "r²SCAN", "program": "dft", "energy_above_hull_meV_per_atom": 0, "band_gap_eV": 3.11, "band_gap_with_spin_orbit_eV": 2.88, "magnetic_order": "none"}, "notes_on_the_results": {"notes": ["The remaining notes are on the crystal's structure and ground state.", "The ground state's band edges weren't searched for again with spin–orbit coupling, so its gap with that may be too wide."]}, "run_times": {"this_property": ["HSE06 single point with band energies, 2 runs (36 atoms): 21 s (9 k-points, bands at 1 k-point) and 46 s (12 k-points, bands at 9 k-points) on 16 vCPUs (AMD EPYC).", "HSE06+SOC single point with band energies (36 atoms, 9 k-points, bands at 1 k-point): 97 s on 32 vCPUs (AMD EPYC).", "Together these used 70 vCPU-minutes."]}}